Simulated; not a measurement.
{"subject": "Diffusion of one Bi adatom at a B step (with a triangular microfacet) of fcc Co(111)", "series": ["Adatoms at a B step (with a triangular microfacet) of fcc Co(111), in which the adatom changes", "Bi adatoms at a B step (with a triangular microfacet) of metals' close-packed faces, in which the substrate's metal changes"], "substrate": "The cell has Co₉₆ and one adatom, in 10.06 × 11.80 Å at 90°, and is 24.5 Å high. It was cut from the fcc crystal (a = 3.557 Å in RPBE), with close-packed rows along x, and its lowest 48 atoms are held. The slab is the vicinal (3 3 2) face, whose straight steps have no kinks and lie only five or six rows apart. In RPBE the slab's moments of over 0.3 μB are all parallel. The clean slab was relaxed in each semilocal method, also from one random shake, which found nothing lower by over 0.02 eV. No other reconstruction was tried, whatever the real face does.", "method": {"RPBE": "Plane-wave PAW in the DFT code, with a cutoff of 420 eV (the middle of a smooth one), 3 × 3 k-points centred on Γ, Gaussian smearing of 0.15 eV extrapolated to zero, and a dipole correction. Spin is collinear, with a free moment. Each site and saddle is converged to 0.03 eV/Å on DFT's own forces, and each saddle's DFT curvature along its path is negative or nearly zero, unless a doubt says otherwise. Forces had an SCF tolerance of 1e-6 eV an atom, which is looser than the default. Each energy had the default, and the program's search for lower electronic states. In a magnetic slab that search keeps the order of the slab's moments.", "r²SCAN+rVV10": "Converged in the same way at its own lattice constant (-1.5%), with a cutoff of 510 eV. RPBE's points didn't give its barriers, so it had a search of its own, from those paths.", "search": "The learned potential PET-OMat-S v1.0.0 and then PET-MAD-S v1.6.0, corrected to this case's 92 RPBE points, proposed the structures. From 17 unlike places it found 7 sites and traced 6 paths between sites, and 3 exchanges with one surface atom, of which DFT followed the lowest if it came within about 0.6 eV of the hops. Every energy here is DFT's, but which sites a saddle joins, and the stability of each point in other directions, rest on that corrected potential.", "left_out": "The energies have no zero-point or thermal part, and no spin–orbit coupling. The cell is neutral, and the surface has no defects but those named."}, "known_errors": ["Against 5 measured barriers along steps, r²SCAN+rVV10's median error is 35% (0.27 eV), and against 10 measured Ehrlich–Schwoebel barriers it is 0.15 eV (120% of their mean size), with 0.68 eV the worst. PBEsol's are 39% and 136%, and RPBE's 30% and 98%. Always guessing the median measured value would err by 18% and 0.05 eV (44%), so both miss our marks. It was noticed afterwards that one measured descent probably counts from a trap at the step's brink. Counted so, r²SCAN+rVV10's median error falls to 0.10 eV (85%), which still misses. Real steps have kinks, at which descent can be easier. On flat faces, mostly of metals, r²SCAN+rVV10's barriers have a median error of 26% against 87 measurements, which misses our mark of 20%.", "Against 26 measured adsorption energies of metal atoms, nearly all on metals, r²SCAN+rVV10's median error is 26% (0.53 eV; always guessing the measured median gives 15%), and it binds too strongly in 21. That misses our mark of 10%.", "A harder search from other starts, begun on another potential, was made for 7 random cases of this sort (1 slower one had not ended, and may do worse). It changed none of 27 barriers by over 0.03 eV, and 1 more had a value in only one of the searches. Rearranged structures are only met by chance, and it met one over 0.1 eV below the usual search's lowest in none of those cases.", "In 4 random cases at steps, one more layer with a finer k-mesh and more vacuum changed barriers by a mean of 0.02 eV (4% of their mean size) and at most 0.05 eV, and adsorption energies by a mean of 0.01 eV (1% or less of their mean size) and at most 0.01 eV. It changed one case's Ehrlich–Schwoebel barriers by more, from +0.09 to -0.06 eV by a hop, and from -0.07 to -0.16 by exchange. Wider terraces weren't tried. "], "meanings": "An adsorption energy is from the clean slab and the free atom, and is negative where the atom binds. The terrace's hop runs along the step, between the first and second rows behind the edge's own. A barrier for descending counts from the lowest site at the brink, or from the terrace's if the brink has none. An Ehrlich–Schwoebel barrier is the descent's saddle less that of the terrace's hop. In an exchange the adatom takes the place of an atom of the edge, and pushes it out to the step's foot. Exchange on the terrace and along the foot isn't covered, though on some (100) faces it is the terrace's easier move.", "doubts": ["Some of these results are doubtful; see the notes after them."], "energies_eV": {"barrier for hopping on the terrace": {"RPBE": 0.056, "r²SCAN+rVV10": 0.08}, "barrier for hopping along the step's foot": {"RPBE": 0.299, "r²SCAN+rVV10": 0.279}, "barrier for descending by a hop": {"RPBE": 0.518, "r²SCAN+rVV10": 0.652}, "Ehrlich–Schwoebel barrier, by a hop": {"RPBE": 0.521, "r²SCAN+rVV10": 0.738}, "barrier for descending by exchange": {"RPBE": 0.201, "r²SCAN+rVV10": 0.154}, "Ehrlich–Schwoebel barrier, by exchange": {"RPBE": 0.205, "r²SCAN+rVV10": 0.24}, "energy at the step's foot, from the terrace": {"RPBE": -0.454, "r²SCAN+rVV10": -0.427}, "adsorption energy at the step's foot": {"RPBE": -3.429, "r²SCAN+rVV10": -4.154}}, "rates_per_second": {"about": "At 25, 100, 250 and 400 °C, for crossing one copy of that saddle from the site that its barrier counts from, by transition-state theory with no tunnelling or recrossing. Every method takes RPBE's prefactors, which treat the adatom alone, on a held slab, as a quantum harmonic oscillator. The prefactors haven't been checked against measurements, and an error of 0.1 eV in a barrier changes a rate 49-fold at 25 °C and 5.6-fold at 400 °C.", "hopping on the terrace": {"prefactor": "8.8e11, 8.8e11, 8.8e11, 8.8e11 (from vibrations of 1.1, 1.2 and 3.5 THz at the site, and 1.5 and 3.5 THz across the saddle)", "RPBE": "1.0e11, 1.5e11, 2.5e11, 3.4e11", "r²SCAN+rVV10": "3.9e10, 7.3e10, 1.5e11, 2.2e11"}, "hopping along the step's foot": {"prefactor": "1.1e12, 1.1e12, 1.1e12, 1.1e12 (from vibrations of 1.4, 2.0 and 2.8 THz at the site, and 2.5 and 2.9 THz across the saddle)", "RPBE": "9.9e6, 1.0e8, 1.5e9, 6.5e9", "r²SCAN+rVV10": "2.2e7, 1.9e8, 2.3e9, 9.2e9"}, "descending by a hop": {"prefactor": "6.4e11, 6.4e11, 6.4e11, 6.4e11 (from vibrations of 0.9, 1.2 and 3.4 THz at the site, and 1.7 and 3.3 THz across the saddle)", "RPBE": "1.1e3, 6.4e4, 6.5e6, 8.4e7", "r²SCAN+rVV10": "6.1e0, 9.9e2, 3.3e5, 8.4e6"}, "descending by exchange": {"prefactor": "8.8e11, 8.8e11, 8.8e11, 8.8e11 (assumed to be that for hopping on the terrace, so these rates may be tenfold off or more)", "note": "The barrier is under 3 kT from 400 °C in r²SCAN+rVV10. The motion is then no longer by separate hops, and the rate is only a scale.", "RPBE": "3.5e8, 1.7e9, 1.0e10, 2.8e10", "r²SCAN+rVV10": "2.2e9, 7.3e9, 2.9e10, 6.2e10"}}, "sites_and_saddles_in_RPBE": {"terrace site": {"nearest_neighbours_A": "1 Co at 2.63, 2 Co at 2.65", "distance_beyond_the_edge's_row_A": -2.87, "height_over_the_edge's_row_A": 2.25, "most_displaced_atom_of_the_slab": "Co, by 0.04 Å", "adatom's_Bader_charge_e": 0.16, "adatom's_Hirshfeld_moment_muB_along_the_top_layer's": -0.11, "change_in_the_work_function_eV": -0.26, "atoms_around_the_adatom_A": "Bi 0.00 0.00 0.00; Co 0.00 -1.05 -2.41; Co 1.29 1.14 -2.01; Co -1.29 1.14 -2.01; Co 2.51 -1.01 -2.38; Co -2.51 -1.01 -2.38; Co 0.00 3.20 -1.71"}, "saddle on the terrace": {"energy_over_the_terrace_site_eV": 0.056, "nearest_neighbours_A": "1 Co at 2.58, 1 Co at 2.59, 1 Co at 2.87", "distance_beyond_the_edge's_row_A": -3.32, "height_over_the_edge's_row_A": 2.23, "most_displaced_atom_of_the_slab": "Co, by 0.10 Å", "adatom's_Bader_charge_e": 0.16, "adatom's_Hirshfeld_moment_muB_along_the_top_layer's": -0.11, "change_in_the_work_function_eV": -0.26, "adatom's_rough_share_of_the_motion_along_the_path": 0.96, "atoms_around_the_adatom_A": "Bi 0.00 0.00 0.00; Co 0.88 -0.61 -2.35; Co -0.47 1.65 -1.95; Co -1.68 -0.57 -2.26; Co 2.05 1.54 -1.88; Co -0.42 -2.70 -2.68; Co -2.95 1.57 -1.93; Co 0.83 3.68 -1.62; Co 3.35 -0.57 -2.31; Co -0.42 0.51 -4.13"}, "site at the brink": {"energy_over_the_terrace_site_eV": 0.06, "nearest_neighbours_A": "1 Co at 2.62, 2 Co at 2.67", "distance_beyond_the_edge's_row_A": -1.25, "height_over_the_edge's_row_A": 2.22, "most_displaced_atom_of_the_slab": "Co, by 0.09 Å", "adatom's_Bader_charge_e": 0.11, "adatom's_Hirshfeld_moment_muB_along_the_top_layer's": -0.15, "change_in_the_work_function_eV": -0.19, "atoms_around_the_adatom_A": "Bi 0.00 0.00 0.00; Co 0.00 1.70 -2.00; Co 1.29 -0.50 -2.29; Co -1.29 -0.50 -2.29; Co 2.50 1.61 -1.95; Co -2.50 1.61 -1.95; Co 0.00 -2.61 -2.65; Co 0.00 0.62 -4.11"}, "saddle of the descent by a hop": {"energy_over_the_terrace_site_eV": 0.577, "nearest_neighbours_A": "2 Co at 2.54", "distance_beyond_the_edge's_row_A": 1.12, "height_over_the_edge's_row_A": 1.84, "most_displaced_atom_of_the_slab": "Co, by 0.12 Å", "adatom's_Bader_charge_e": 0.1, "adatom's_Hirshfeld_moment_muB_along_the_top_layer's": -0.17, "change_in_the_work_function_eV": -0.13, "adatom's_rough_share_of_the_motion_along_the_path": 0.98, "atoms_around_the_adatom_A": "Bi 0.00 0.00 0.00; Co -1.37 -0.77 -1.99; Co 1.37 -0.77 -1.99; Co 0.00 -2.83 -2.30; Co 0.00 0.37 -3.74; Co -3.78 -0.78 -1.99; Co 3.78 -0.78 -1.99"}, "saddle of the descent by exchange": {"energy_over_the_terrace_site_eV": 0.261, "nearest_neighbours_A": "1 Co at 2.68, 1 Co at 2.72, 1 Co at 2.76, 1 Co at 2.83, 1 Co at 2.90", "distance_beyond_the_edge's_row_A": -0.16, "height_over_the_edge's_row_A": 1.45, "most_displaced_atom_of_the_slab": "Co, by 1.97 Å, with its neighbours 1 Co at 2.26, 1 Co at 2.30, 1 Co at 2.54, 1 Co at 2.67, 1 Bi at 2.68 Å", "adatom's_Bader_charge_e": -0.02, "adatom's_Hirshfeld_moment_muB_along_the_top_layer's": -0.09, "change_in_the_work_function_eV": -0.17, "adatom's_rough_share_of_the_motion_along_the_path": 0.19, "atoms_around_the_adatom_A": "Bi 0.00 0.00 0.00; Co -0.69 2.27 -1.25; Co 1.21 -1.72 -1.71; Co -1.34 -1.71 -1.70; Co 2.46 0.40 -1.34; Co -2.49 0.49 -1.39; Co -0.07 -0.60 -3.53; Co 1.16 1.58 -3.07; Co -1.36 1.53 -3.29"}, "site at the step's foot": {"energy_over_the_terrace_site_eV": -0.454, "nearest_neighbours_A": "2 Co at 2.75, 2 Co at 2.77, 1 Co at 2.85", "distance_beyond_the_edge's_row_A": 2.43, "height_over_the_edge's_row_A": 0.4, "most_displaced_atom_of_the_slab": "Co, by 0.05 Å", "adatom's_Bader_charge_e": 0.1, "adatom's_Hirshfeld_moment_muB_along_the_top_layer's": -0.1, "change_in_the_work_function_eV": -0.09, "atoms_around_the_adatom_A": "Bi 0.00 0.00 0.00; Co -1.28 0.99 -2.22; Co 1.28 0.99 -2.22; Co -1.29 -2.32 -0.78; Co 1.29 -2.32 -0.78; Co 0.00 -1.18 -2.59; Co 0.00 3.11 -1.86; Co -2.52 -1.17 -2.56; Co 2.52 -1.17 -2.56"}, "saddle along the step's foot": {"energy_over_the_terrace_site_eV": -0.155, "nearest_neighbours_A": "2 Co at 2.58, 2 Co at 3.02", "distance_beyond_the_edge's_row_A": 2.39, "height_over_the_edge's_row_A": 0.41, "most_displaced_atom_of_the_slab": "Co, by 0.19 Å", "adatom's_Bader_charge_e": 0.18, "adatom's_Hirshfeld_moment_muB_along_the_top_layer's": -0.06, "change_in_the_work_function_eV": -0.13, "adatom's_rough_share_of_the_motion_along_the_path": 0.95, "atoms_around_the_adatom_A": "Bi 0.00 0.00 0.00; Co 0.00 1.12 -2.32; Co 0.00 -2.47 -0.76; Co 1.24 -1.11 -2.51; Co -1.25 -1.11 -2.51; Co 2.49 -2.29 -0.78; Co -2.49 -2.29 -0.77; Co 2.51 1.02 -2.23; Co -2.51 1.02 -2.23; Co 1.27 3.17 -1.89; Co -1.27 3.17 -1.89"}}, "clean_surface": {"work_function_eV": {"RPBE": 4.58, "r²SCAN+rVV10": 4.95}, "largest_Hirshfeld_moment_of_an_atom_muB": {"RPBE": 1.91, "r²SCAN+rVV10": 1.96}}, "free_atom": {"moment_muB": {"RPBE": 3.0, "r²SCAN+rVV10": 3.0}}, "notes_on_the_results": {"doubts": ["For the terrace site, the program warned in RPBE that it couldn't confirm the electronic state as the lowest."]}, "run_times": ["r²SCAN+rVV10 relaxation of a bulk metal in the DFT code (1 atoms): 13 s on 8 vCPUs (AMD EPYC).", "r²SCAN+rVV10 relaxation of a clean slab (96 atoms): 3,658 s on 16 vCPUs (Intel Xeon).", "RPBE relaxation of a bulk metal in the DFT code (1 atoms): 6 s on 8 vCPUs (AMD EPYC).", "RPBE relaxation of a clean slab, 2 runs (96 atoms): 119 to 541 s each on 16 vCPUs (Intel Xeon).", "search for sites and paths on the learned potential PET-OMat-S v1.0.0 (97 atoms): 177 s on 8 vCPUs (Intel Xeon).", "RPBE single points that steer the search in the DFT code, 12 runs (97 atoms): 12 to 21 s each on one H100.", "search for sites and paths on the learned potential PET-OMat-S v1.0.0, corrected to the DFT points so far, 2 runs (97 atoms): 327 to 691 s each on 8 vCPUs (Intel Xeon).", "RPBE points that settle a minimum, and its search for lower states, in the DFT code, 6 runs (97 atoms): 33 to 84 s each on one H100.", "RPBE points that settle a saddle, and its search for lower states, in the DFT code, 6 runs (97 atoms): 45 to 261 s each on one H100.", "search for sites and paths on the learned potential PET-MAD-S v1.6.0, corrected to the DFT points so far, 7 runs (97 atoms): 232 to 851 s each on 8 vCPUs (AMD EPYC, Intel Xeon).", "RPBE single point of a clean slab, with the search for lower states, in the DFT code (96 atoms): 394 s on 16 vCPUs (AMD EPYC).", "RPBE states of a free atom in the DFT code (1 atoms): 14 s on 8 vCPUs (AMD EPYC).", "RPBE single points for the adatom's vibrations in the DFT code, 6 runs (97 atoms): 32 to 49 s each on one H100.", "r²SCAN+rVV10 single point of a clean slab, with the search for lower states, in the DFT code (96 atoms): 2,078 s on 16 vCPUs (Intel Xeon).", "r²SCAN+rVV10 states of a free atom in the DFT code (1 atoms): 66 s on 8 vCPUs (AMD EPYC).", "r²SCAN+rVV10 points that settle a minimum, and its search for lower states, in the DFT code, 4 runs (97 atoms): 99 to 162 s each on one H100.", "r²SCAN+rVV10 points that settle a saddle, and its search for lower states, in the DFT code, 6 runs (97 atoms): 136 to 1,744 s each on one H100.", "r²SCAN+rVV10 single points that steer the search in the DFT code, 3 runs (97 atoms): 43 to 74 s each on one H100."]}